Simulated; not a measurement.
{"formula": "ZrRu6P4", "space_group": "P-6m2", "property": "electric field gradients and quadrupole couplings", "method": {"name": "r²SCAN", "program": "dft", "known_error": "In our tests on 74 crystals, 83 quadrupole couplings of various elements lay typically 10% from the measured ones, and within 25% four times in five, though small ones can be far off."}, "notes": ["The gradients are for atoms at rest. Vzz is the tensor's principal value of largest size. A coupling is the size of eQVzz/h, for the isotope's tabulated quadrupole moment Q (Stone, IAEA, INDC(NDS)-0833, 2021). A site's number counts its element's sites in the structure's order."], "caution": "Some of these results are doubtful; see the notes after them.", "values": {"sites": {"Zr": {"Vzz_1e21_V_per_m2": -3.16, "asymmetry": 0.0, "isotope": "91Zr", "quadrupole_coupling_size_MHz": 13.4, "highest_NQR_line_MHz": 4.03}, "Ru1": {"Vzz_1e21_V_per_m2": -7.71, "asymmetry": 0.94, "Vzz_axis": "at right angles to c (towards a neighbouring P)", "isotope": "101Ru", "quadrupole_coupling_size_MHz": 85.8, "highest_NQR_line_MHz": 22.9}, "Ru2": {"Vzz_1e21_V_per_m2": -4.99, "asymmetry": 0.17, "Vzz_axis": "at right angles to c", "isotope": "101Ru", "quadrupole_coupling_size_MHz": 55.5, "highest_NQR_line_MHz": 16.5}, "P1": {"Vzz_1e21_V_per_m2": 1.41, "asymmetry": 0.0}, "P2": {"Vzz_1e21_V_per_m2": -3.09, "asymmetry": 0.62}}}, "structure": {"cell": {"a": 6.841, "c": 3.707}, "sites": [["Zr", "1a", 0, 0, 0], ["Ru", "3j", 0.5336, 0.4664, 0], ["Ru", "3k", 0.1957, 0.8043, 0.5], ["P", "1c", "1/3", "2/3", 0], ["P", "3k", 0.8109, 0.1891, 0.5]], "relaxed_in": "r²SCAN", "starting_structure": "a calculated one, made by putting other elements into a structure from the Materials Project or the Crystallography Open Database and relaxing it with the learned potential PET-OMat"}, "ground_state": {"method": "r²SCAN", "program": "dft", "energy_above_hull_meV_per_atom": 12, "magnetic_order": "none"}, "notes_on_the_results": {"notes": ["By Löwdin's projections, Ru1's d orbitals hold 7.41 electrons, and dxy + dx²−y² − (dxz + dyz)/2 − dz² is −0.04, with z along the axis of Vzz; Ru2's d orbitals hold 7.47 electrons, and dxy + dx²−y² − (dxz + dyz)/2 − dz² is +0.02, with z along the axis of Vzz. These counts move charge from anions to cations, so they compare only between sites with like neighbours, and to about 0.03 electron. A positive imbalance makes Vzz more positive, but uneven p orbitals, which aren't counted, often outweigh it.", "At Zr, P1 and P2, a coarser mesh of k-points may change the gradient by up to a quarter, or by 0.04 × 10²¹ V/m² where it is small.", "Where the asymmetry is near 1, Vzz's sign and axis say little."]}, "run_times": {"this_property": ["r²SCAN single point with electric field gradients (11 atoms, 1,700 k-points): 12 s on 16 vCPUs (AMD EPYC).", "r²SCAN single point with electric field gradients (11 atoms, 832 k-points): 23 s on 4 vCPUs (AMD EPYC).", "r²SCAN single point (11 atoms, 832 k-points): 38 s on 4 vCPUs (AMD EPYC).", "Together these used 7.3 vCPU-minutes."]}}